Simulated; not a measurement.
{"formula": "Cs5AuI4", "space_group": "I4/m", "property": "relaxed structure and formation energy", "method": {"name": "r²SCAN+rVV10", "program": "our DFT code"}, "notes": ["A learned potential took the relaxation's first steps, and DFT finished it. No distortion of lower symmetry was looked for, except any that an order of spins or orbitals brings, so the crystal may be unstable against one.", "The values with spin–orbit coupling rest on a further run, with no atom moved. All the others leave it out. In our tests on six compounds, our DFT code and VASP differed by 0.01 eV per atom on average in the coupling's effect on the formation energy.", "The hull is built from a list of measured and predicted phases of these elements, in the same method. Most of those were relaxed by a learned potential and then loosely by DFT, which in a few left the potential's cell as it was.", "In our tests the cohesive energies of 22 transition metals missed by 0.4 eV per atom on average, and a compound carries its elements' errors in proportion.", "A label such as Cs1 counts that element's sites, in the structure's order.", "The formation energy is relative to bcc Cs, fcc Au and solid I₂.", "Our list of phases has no other structure of this formula, so none was compared.", "In our tests on compounds of Rh, Ir, Pd, Pt or Au with oxygen or a halogen, the gap in r²SCAN+rVV10 was typically 30 to 50% narrower than HSE06's, which may itself be too wide.", "With spin–orbit coupling a gap in r²SCAN+rVV10 is usually too narrow, so it needn't be nearer the real one than the gap without."], "values": {"formation_energy_eV_per_atom": -1.445, "energy_above_hull_meV_per_atom": 61, "cohesive_energy_eV_per_atom": 2.8, "band_gap_eV": 3.82, "gap_is_direct": false, "least_direct_gap_eV": 3.86, "density_g_per_cm3": 4.18, "volume_Å3_per_atom": 54.39, "magnetic_order": "none", "formation_energy_with_spin_orbit_eV_per_atom": -1.422, "band_gap_with_spin_orbit_eV": 3.71, "least_direct_gap_with_spin_orbit_eV": 3.72, "dimensions_of_bonding": 3, "is_polar": false, "nearest_neighbours_Å": {"Cs–Au": 3.64, "Cs–I": 3.78}, "neighbours": {"Cs1": "4 I at 3.78 Å and 2 Au at 3.80 Å", "Cs2": "1 Au at 3.64 Å and 5 I (3 at 3.80, 1 at 3.84 and 1 at 3.86 Å)", "Au": "6 Cs (4 at 3.64 and 2 at 3.80 Å) [octahedron]", "I": "6 Cs at 3.78 to 3.86 Å"}, "lowest_mixture_of_other_formulas": [{"formula": "CsI", "space_group": "Pm-3m", "share_of_atoms": 0.8, "formation_energy_eV_per_atom": -1.802, "structure_is_from": "the Materials Project"}, {"formula": "CsAu", "space_group": "Cmcm", "share_of_atoms": 0.2, "formation_energy_eV_per_atom": -0.321, "structure_is_from": "Alexandria"}], "energy_above_that_mixture_meV_per_atom": 61}, "structure": {"cell": {"a": 11.968, "c": 7.595}, "sites": [["Cs", "2a", 0, 0, 0], ["Cs", "8h", 0.2117, 0.4029, 0], ["Au", "2b", 0, 0, 0.5], ["I", "8h", 0.0948, 0.6985, 0]], "relaxed_in": "r²SCAN+rVV10", "before_relaxation": {"source": "a calculated one from the Alexandria database", "space_group": "I4/m", "cell": {"a": 12.281, "c": 7.78}, "sites": [["Cs", "2a", 0, 0, 0], ["Cs", "8h", 0.2077, 0.4029, 0], ["Au", "2b", 0, 0, 0.5], ["I", "8h", 0.0975, 0.7, 0]]}}, "notes_on_the_results": {"notes": ["The CsAu in the mixture lies 4 meV per atom below a measured form, which is in space group Pm-3m (COD 1517937).", "The relaxed crystal is itself among the listed phases, one from Alexandria.", "No moments survive from a start with parallel spins.", "The band gap is indirect, from the zone-boundary point k = (0.5, 0.5, 0.5) to a point near k = (0, 0, 0.47). The least direct gap lies at the zone-boundary point k = (0.5, 0, 0.5). Here k is in the reciprocal axes of the conventional cell."], "on_the_method": {"known_error": "On compounds with a large volume per atom in our tests, it missed measured formation enthalpies by 0.06 eV per atom and volumes by 1.7% on average. Its competing phases and elements may have used any of our builds. Put on one zero, their energies agreed within 0.13 meV per atom in nine of ten, but about one magnetic run in fifty ended in another state."}}, "run_times": {"relaxation_and_ground_state": ["The learned potential PET-MAD, first guess at the structure, which DFT may not use (10 atoms): 11 s on 4 vCPUs (AMD EPYC).", "Our DFT code, r²SCAN+rVV10 single point, 2 runs (10 atoms, 3×3×3 k-mesh): 9 s and 14 s (spin-polarised) on 4 vCPUs (Intel Xeon).", "Our DFT code, r²SCAN+rVV10 relaxation, 2 runs (10 atoms): 12 s (3×3×3 k-mesh, 5 steps) and 12 s (96 k-points, 2 steps) on 16 vCPUs (Intel Xeon).", "Our DFT code, r²SCAN+rVV10 single point with band energies, 2 runs (10 atoms, 3×3×3 k-mesh): 15 s (bands at 47 k-points) and 16 s (bands at 26 k-points) on 16 vCPUs (Intel Xeon).", "Our DFT code, r²SCAN+rVV10 single point with band energies (10 atoms, 3×3×3 k-mesh, bands at 17 k-points): 19 s on 4 vCPUs (Intel Xeon).", "Our DFT code, r²SCAN+rVV10+SOC single point with band energies, 2 runs (10 atoms, 3×3×3 k-mesh): 18 s (bands at 11 k-points) and 18 s (with a search for the band edges over many further k-points) on 16 vCPUs (Intel Xeon).", "Together these used 28 vCPU-minutes."]}}